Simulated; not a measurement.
{"material": "Si₀.₂₅Ge₀.₇₅/Ge on Si₀.₂₅Ge₀.₇₅(110)", "family": "junctions of silicon, germanium and tin", "design": {"substrate": "Si0.25Ge0.75", "face": "110", "first": "Si0.25Ge0.75", "second": "Ge"}, "junction": "Si₀.₂₅Ge₀.₇₅/Ge on Si₀.₂₅Ge₀.₇₅(110)", "substrate": "Si0.25Ge0.75", "face": "110", "method": "VASP. Each layer is strained to the substrate's lattice and relaxed in r²SCAN+rVV10. Its band edges are HSE06's, plus the shift that spin–orbit coupling gives the valence edge in r²SCAN. A superlattice of the two, relaxed in r²SCAN, lines them up. An alloy's conduction edge is the centre of its lowest unfolded valley. Its valence edge comes from the centre of its cell's three top levels, split again by the standard three-band formula, with its parents' calculated splitting under this strain and the cell's own strength of spin–orbit coupling.", "check_against_measurements": {"summary": "Against 19 measured junctions on (001), the barrier for holes missed by 0.10 eV on average, which passed narrowly. Most were measured by only one laboratory each, 17 have pure silicon as one side, and only three differ in tin, by up to 10%. The four barriers for electrons all join silicon to alloys with at most 35% germanium, so those in germanium-rich or tin alloys are unchecked, as are junctions of germanium with its tin alloys, the (110) face and the gaps.", "properties": {"barrier for holes": {"bar": "met", "least_change_taken_as_resolved": "0.2 eV"}, "barrier for electrons": {"bar": "missed, with only four measured junctions against the six needed, though those were 0.05 eV off on average", "least_change_taken_as_resolved": "0.2 eV"}}}, "limits": "The atoms are at rest and the interfaces abrupt. Each layer is taken as coherent and uniform, whether or not it could be grown so. This method's gaps are mostly too small, by up to about 0.3 eV in cubic III–V compounds, 0.5 in cubic II–VI ones and 0.9 in ZnO, so it can close a narrow gap that is really open. Against the centre of the top levels in cells of 256 atoms, in r²SCAN without spin–orbit coupling, an alloy's valence edge was mostly within 0.04 eV, but up to 0.12 too low in alloys of very unlike anions, whose highest, partly localised level lay up to 0.18 above it. The small cell also mixes the valleys, so the conduction edge can lie 0.3 eV above the cell's lowest level, and is then uncertain by about 0.1.", "definition": "A barrier is the step in energy that a carrier meets in passing from the first layer into the second, as the mean of the superlattice's two interfaces. For electrons it is the second layer's conduction edge less the first's, and for holes the first layer's valence edge less the second's.", "barriers_eV": {"HSE06": {"electrons": -0.039, "holes": -0.243}, "HSE06 with spin–orbit coupling": {"electrons": -0.039, "holes": -0.258}}, "alignment_as_calculated": "of type I, with both carriers in the second layer, though its smaller barrier is near enough to zero for the method's error to change the type", "first_layer": {"material": "Si0.25Ge0.75", "cell": "one special quasirandom structure of 32 atoms", "unstrained_a_by_Vegards_law_A": 5.596, "mean_strain_in_plane_percent": 0.0, "strain_along_growth_axis_percent": -0.17, "mean_tensile_stress_in_plane_GPa": 0.2, "mean_bond_lengths_A": {"Ge–Ge": 2.44, "Si–Ge": 2.403, "Si–Si": 2.367}, "band_gap_eV": {"HSE06": 1.021, "HSE06 with spin–orbit coupling": 0.943}, "HSE06_valleys_above_conduction_edge_eV": {"Δ": [0.02, 0.02, 0.0], "X": [0.15, 0.13, 0.08], "L": [0.09, 0.09, 0.1, 0.12], "Γ": [0.67]}, "splitting_of_top_two_valence_bands_from_its_parents_under_this_strain_eV": 0.0, "small_cells_own_highest_level_above_the_valence_edge_eV": 0.01, "structure_before_relaxing": {"cell_A": [[7.914, 0.0, 0.0], [0.0, 11.192, 0.0], [0.0, 0.0, 7.914]], "symbols": ["Ge", "Ge", "Ge", "Ge", "Ge", "Ge", "Ge", "Si", "Si", "Ge", "Ge", "Ge", "Ge", "Ge", "Ge", "Ge", "Ge", "Ge", "Ge", "Ge", "Ge", "Ge", "Si", "Ge", "Si", "Si", "Ge", "Ge", "Si", "Ge", "Si", "Si"], "positions_A": [[0.0, 0.0, 0.989], [0.0, 1.399, 2.968], [1.978, 2.798, 2.968], [1.978, 4.197, 0.989], [0.0, 0.0, 4.946], [0.0, 1.399, 6.925], [1.978, 2.798, 6.925], [1.978, 4.197, 4.946], [0.0, 5.596, 0.989], [0.0, 6.995, 2.968], [1.978, 8.394, 2.968], [1.978, 9.793, 0.989], [0.0, 5.596, 4.946], [0.0, 6.995, 6.925], [1.978, 8.394, 6.925], [1.978, 9.793, 4.946], [3.957, 0.0, 0.989], [3.957, 1.399, 2.968], [5.935, 2.798, 2.968], [5.935, 4.197, 0.989], [3.957, 0.0, 4.946], [3.957, 1.399, 6.925], [5.935, 2.798, 6.925], [5.935, 4.197, 4.946], [3.957, 5.596, 0.989], [3.957, 6.995, 2.968], [5.935, 8.394, 2.968], [5.935, 9.793, 0.989], [3.957, 5.596, 4.946], [3.957, 6.995, 6.925], [5.935, 8.394, 6.925], [5.935, 9.793, 4.946]]}, "structure_after_relaxing": {"cell_A": [[7.914, 0.0, 0.0], [0.0, 11.192, 0.0], [0.0, 0.0, 7.901]], "symbols": ["Ge", "Ge", "Ge", "Ge", "Ge", "Ge", "Ge", "Si", "Si", "Ge", "Ge", "Ge", "Ge", "Ge", "Ge", "Ge", "Ge", "Ge", "Ge", "Ge", "Ge", "Ge", "Si", "Ge", "Si", "Si", "Ge", "Ge", "Si", "Ge", "Si", "Si"], "positions_A": [[-0.005, 0.0, 0.983], [-0.003, 1.405, 2.972], [1.984, 2.832, 2.989], [1.982, 4.256, 0.987], [-0.035, -0.029, 4.943], [-0.026, 1.435, 6.905], [1.988, 2.839, 6.887], [2.009, 4.23, 4.938], [-0.012, 5.602, 0.979], [-0.006, 6.967, 2.944], [2.008, 8.352, 2.959], [1.986, 9.788, 0.987], [0.019, 5.573, 4.945], [-0.028, 6.996, 6.931], [1.983, 8.375, 6.916], [1.982, 9.781, 4.938], [3.962, 0.006, 0.98], [3.962, 1.399, 2.967], [5.933, 2.815, 2.959], [5.931, 4.227, 0.965], [3.992, -0.023, 4.947], [3.985, 1.429, 6.91], [5.928, 2.823, 6.916], [5.905, 4.203, 4.96], [3.969, 5.622, 1.004], [3.962, 6.947, 2.969], [5.904, 8.369, 2.99], [5.927, 9.759, 0.965], [3.94, 5.595, 4.92], [3.983, 6.973, 6.905], [5.93, 8.39, 6.888], [5.931, 9.753, 4.96]]}}, "second_layer": {"material": "Ge", "cell": "four atoms", "unstrained_a_by_Vegards_law_A": 5.65, "mean_strain_in_plane_percent": -0.96, "strain_along_growth_axis_percent": 0.44, "mean_tensile_stress_in_plane_GPa": -1.8, "mean_bond_lengths_A": {"Ge–Ge": 2.435}, "band_gap_eV": {"HSE06": 0.739, "HSE06 with spin–orbit coupling": 0.646}, "HSE06_valleys_above_conduction_edge_eV": {"L": [0.16, 0.16, -0.0, -0.0], "Δ": [0.27, 0.27, 0.18], "Γ": [0.26], "X": [0.47, 0.47, 0.29]}, "r2SCAN_splitting_of_top_two_valence_bands_eV": 0.071, "structure_before_relaxing": {"cell_A": [[3.957, 0.0, 0.0], [0.0, 5.596, 0.0], [0.0, 0.0, 4.018]], "symbols": ["Ge", "Ge", "Ge", "Ge"], "positions_A": [[0.0, 0.0, 1.005], [0.0, 1.399, 3.014], [1.978, 2.798, 3.014], [1.978, 4.197, 1.005]]}, "structure_after_relaxing": {"cell_A": [[3.957, 0.0, 0.0], [0.0, 5.596, 0.0], [0.0, 0.0, 4.013]], "symbols": ["Ge", "Ge", "Ge", "Ge"], "positions_A": [[0.0, 0.005, 1.003], [-0.0, 1.394, 3.01], [1.978, 2.803, 3.01], [1.978, 4.192, 1.003]]}}, "superlattice_before_relaxing": {"cell_A": [[7.914, 0.0, 0.0], [0.0, 11.192, 0.0], [0.0, 0.0, 31.852]], "symbols": ["Ge", "Ge", "Ge", "Ge", "Ge", "Ge", "Ge", "Si", "Si", "Ge", "Ge", "Ge", "Ge", "Ge", "Ge", "Ge", "Ge", "Ge", "Ge", "Ge", "Ge", "Ge", "Si", "Ge", "Si", "Si", "Ge", "Ge", "Si", "Ge", "Si", "Si", "Ge", "Ge", "Ge", "Ge", "Ge", "Ge", "Ge", "Si", "Si", "Ge", "Ge", "Ge", "Ge", "Ge", "Ge", "Ge", "Ge", "Ge", "Ge", "Ge", "Ge", "Ge", "Si", "Ge", "Si", "Si", "Ge", "Ge", "Si", "Ge", "Si", "Si", "Ge", "Ge", "Ge", "Ge", "Ge", "Ge", "Ge", "Ge", "Ge", "Ge", "Ge", "Ge", "Ge", "Ge", "Ge", "Ge", "Ge", "Ge", "Ge", "Ge", "Ge", "Ge", "Ge", "Ge", "Ge", "Ge", "Ge", "Ge", "Ge", "Ge", "Ge", "Ge", "Ge", "Ge", "Ge", "Ge", "Ge", "Ge", "Ge", "Ge", "Ge", "Ge", "Ge", "Ge", "Ge", "Ge", "Ge", "Ge", "Ge", "Ge", "Ge", "Ge", "Ge", "Ge", "Ge", "Ge", "Ge", "Ge", "Ge", "Ge", "Ge", "Ge", "Ge", "Ge"], "positions_A": [[7.909, 0.0, 0.983], [7.911, 1.405, 2.972], [1.984, 2.832, 2.989], [1.982, 4.256, 0.987], [7.879, 11.163, 4.943], [7.888, 1.435, 6.905], [1.988, 2.839, 6.887], [2.009, 4.23, 4.938], [7.902, 5.602, 0.979], [7.908, 6.967, 2.944], [2.008, 8.352, 2.959], [1.986, 9.788, 0.987], [0.019, 5.573, 4.945], [7.886, 6.996, 6.931], [1.983, 8.375, 6.916], [1.982, 9.781, 4.938], [3.962, 0.006, 0.98], [3.962, 1.399, 2.967], [5.933, 2.815, 2.959], [5.931, 4.227, 0.965], [3.992, 11.169, 4.947], [3.985, 1.429, 6.91], [5.928, 2.823, 6.916], [5.905, 4.203, 4.96], [3.969, 5.622, 1.004], [3.962, 6.947, 2.969], [5.904, 8.369, 2.99], [5.927, 9.759, 0.965], [3.94, 5.595, 4.92], [3.983, 6.973, 6.905], [5.93, 8.39, 6.888], [5.931, 9.753, 4.96], [7.909, 0.0, 8.884], [7.911, 1.405, 10.872], [1.984, 2.832, 10.89], [1.982, 4.256, 8.888], [7.879, 11.163, 12.844], [7.888, 1.435, 14.806], [1.988, 2.839, 14.788], [2.009, 4.23, 12.839], [7.902, 5.602, 8.88], [7.908, 6.967, 10.844], [2.008, 8.352, 10.86], [1.986, 9.788, 8.888], [0.019, 5.573, 12.846], [7.886, 6.996, 14.831], [1.983, 8.375, 14.817], [1.982, 9.781, 12.839], [3.962, 0.006, 8.88], [3.962, 1.399, 10.868], [5.933, 2.815, 10.859], [5.931, 4.227, 8.865], [3.992, 11.169, 12.848], [3.985, 1.429, 14.81], [5.928, 2.823, 14.817], [5.905, 4.203, 12.86], [3.969, 5.622, 8.905], [3.962, 6.947, 10.869], [5.904, 8.369, 10.891], [5.927, 9.759, 8.866], [3.94, 5.595, 12.82], [3.983, 6.973, 14.806], [5.93, 8.39, 14.788], [5.931, 9.753, 12.861], [0.0, 0.005, 16.804], [0.0, 1.394, 18.811], [1.978, 2.803, 18.811], [1.978, 4.192, 16.804], [0.0, 0.005, 20.817], [0.0, 1.394, 22.824], [1.978, 2.803, 22.824], [1.978, 4.192, 20.817], [0.0, 0.005, 24.83], [0.0, 1.394, 26.836], [1.978, 2.803, 26.836], [1.978, 4.192, 24.83], [0.0, 0.005, 28.843], [0.0, 1.394, 30.849], [1.978, 2.803, 30.849], [1.978, 4.192, 28.843], [0.0, 5.601, 16.804], [0.0, 6.99, 18.811], [1.978, 8.399, 18.811], [1.978, 9.788, 16.804], [0.0, 5.601, 20.817], [0.0, 6.99, 22.824], [1.978, 8.399, 22.824], [1.978, 9.788, 20.817], [0.0, 5.601, 24.83], [0.0, 6.99, 26.836], [1.978, 8.399, 26.836], [1.978, 9.788, 24.83], [0.0, 5.601, 28.843], [0.0, 6.99, 30.849], [1.978, 8.399, 30.849], [1.978, 9.788, 28.843], [3.957, 0.005, 16.804], [3.957, 1.394, 18.811], [5.935, 2.803, 18.811], [5.935, 4.192, 16.804], [3.957, 0.005, 20.817], [3.957, 1.394, 22.824], [5.935, 2.803, 22.824], [5.935, 4.192, 20.817], [3.957, 0.005, 24.83], [3.957, 1.394, 26.836], [5.935, 2.803, 26.836], [5.935, 4.192, 24.83], [3.957, 0.005, 28.843], [3.957, 1.394, 30.849], [5.935, 2.803, 30.849], [5.935, 4.192, 28.843], [3.957, 5.601, 16.804], [3.957, 6.99, 18.811], [5.935, 8.399, 18.811], [5.935, 9.788, 16.804], [3.957, 5.601, 20.817], [3.957, 6.99, 22.824], [5.935, 8.399, 22.824], [5.935, 9.788, 20.817], [3.957, 5.601, 24.83], [3.957, 6.99, 26.836], [5.935, 8.399, 26.836], [5.935, 9.788, 24.83], [3.957, 5.601, 28.843], [3.957, 6.99, 30.849], [5.935, 8.399, 30.849], [5.935, 9.788, 28.843]]}, "superlattice_after_relaxing": {"cell_A": [[7.914, 0.0, 0.0], [0.0, 11.192, 0.0], [0.0, 0.0, 31.852]], "symbols": ["Ge", "Ge", "Ge", "Ge", "Ge", "Ge", "Ge", "Si", "Si", "Ge", "Ge", "Ge", "Ge", "Ge", "Ge", "Ge", "Ge", "Ge", "Ge", "Ge", "Ge", "Ge", "Si", "Ge", "Si", "Si", "Ge", "Ge", "Si", "Ge", "Si", "Si", "Ge", "Ge", "Ge", "Ge", "Ge", "Ge", "Ge", "Si", "Si", "Ge", "Ge", "Ge", "Ge", "Ge", "Ge", "Ge", "Ge", "Ge", "Ge", "Ge", "Ge", "Ge", "Si", "Ge", "Si", "Si", "Ge", "Ge", "Si", "Ge", "Si", "Si", "Ge", "Ge", "Ge", "Ge", "Ge", "Ge", "Ge", "Ge", "Ge", "Ge", "Ge", "Ge", "Ge", "Ge", "Ge", "Ge", "Ge", "Ge", "Ge", "Ge", "Ge", "Ge", "Ge", "Ge", "Ge", "Ge", "Ge", "Ge", "Ge", "Ge", "Ge", "Ge", "Ge", "Ge", "Ge", "Ge", "Ge", "Ge", "Ge", "Ge", "Ge", "Ge", "Ge", "Ge", "Ge", "Ge", "Ge", "Ge", "Ge", "Ge", "Ge", "Ge", "Ge", "Ge", "Ge", "Ge", "Ge", "Ge", "Ge", "Ge", "Ge", "Ge", "Ge", "Ge"], "positions_A": [[7.917, -0.005, 0.995], [7.912, 1.411, 2.976], [1.985, 2.832, 3.004], [1.983, 4.246, 1.0], [7.876, 11.164, 4.945], [7.888, 1.436, 6.908], [1.988, 2.839, 6.892], [2.01, 4.234, 4.947], [7.913, 5.6, 0.981], [7.91, 6.969, 2.943], [2.01, 8.349, 2.962], [1.985, 9.776, 0.984], [0.02, 5.573, 4.945], [7.886, 6.998, 6.93], [1.983, 8.378, 6.916], [1.982, 9.786, 4.937], [3.954, 0.004, 0.976], [3.961, 1.402, 2.965], [5.932, 2.819, 2.962], [5.93, 4.251, 0.983], [3.995, 11.169, 4.947], [3.986, 1.43, 6.911], [5.929, 2.823, 6.921], [5.904, 4.203, 4.967], [3.957, 5.623, 1.027], [3.96, 6.946, 2.985], [5.902, 8.365, 3.009], [5.928, 9.78, 1.008], [3.94, 5.595, 4.93], [3.984, 6.977, 6.908], [5.93, 8.391, 6.896], [5.932, 9.752, 4.972], [7.909, 0.003, 8.889], [7.91, 1.41, 10.876], [1.984, 2.836, 10.893], [1.983, 4.257, 8.89], [7.878, 11.159, 12.839], [7.888, 1.426, 14.801], [1.988, 2.821, 14.777], [2.011, 4.233, 12.842], [7.903, 5.603, 8.876], [7.908, 6.965, 10.84], [2.01, 8.349, 10.861], [1.987, 9.79, 8.891], [0.021, 5.574, 12.845], [7.886, 7.018, 14.812], [1.985, 8.39, 14.825], [1.984, 9.785, 12.838], [3.963, 0.008, 8.885], [3.964, 1.405, 10.874], [5.934, 2.822, 10.865], [5.931, 4.23, 8.867], [3.994, 11.167, 12.849], [3.986, 1.416, 14.82], [5.93, 2.806, 14.817], [5.904, 4.206, 12.871], [3.969, 5.623, 8.9], [3.963, 6.944, 10.859], [5.904, 8.365, 10.889], [5.928, 9.76, 8.87], [3.94, 5.597, 12.805], [3.985, 6.994, 14.766], [5.93, 8.403, 14.778], [5.931, 9.755, 12.851], [-0.008, 0.01, 16.794], [-0.003, 1.388, 18.808], [1.978, 2.803, 18.796], [1.978, 4.202, 16.791], [0.001, 0.004, 20.816], [-0.001, 1.394, 22.821], [1.978, 2.804, 22.819], [1.978, 4.189, 20.808], [-0.001, 0.003, 24.827], [-0.001, 1.389, 26.834], [1.978, 2.8, 26.834], [1.978, 4.191, 24.828], [-0.0, 0.009, 28.848], [-0.0, 1.403, 30.854], [1.979, 2.821, 30.858], [1.976, 4.19, 28.84], [-0.012, 5.602, 16.802], [-0.003, 6.987, 18.809], [1.977, 8.4, 18.807], [1.98, 9.799, 16.808], [-0.0, 5.601, 20.816], [-0.001, 6.987, 22.824], [1.978, 8.396, 22.823], [1.978, 9.783, 20.817], [-0.001, 5.601, 24.832], [-0.001, 6.991, 26.839], [1.978, 8.401, 26.834], [1.978, 9.786, 24.827], [-0.001, 5.601, 28.844], [0.0, 6.967, 30.868], [1.977, 8.384, 30.842], [1.977, 9.783, 28.843], [3.966, 0.007, 16.809], [3.959, 1.391, 18.814], [5.936, 2.801, 18.807], [5.936, 4.168, 16.785], [3.955, 0.004, 20.818], [3.956, 1.393, 22.822], [5.934, 2.804, 22.818], [5.935, 4.192, 20.81], [3.956, 0.003, 24.826], [3.956, 1.388, 26.832], [5.934, 2.799, 26.83], [5.934, 4.19, 24.827], [3.955, 0.006, 28.842], [3.956, 1.407, 30.839], [5.934, 2.819, 30.85], [5.936, 4.189, 28.834], [3.969, 5.601, 16.782], [3.96, 6.989, 18.794], [5.937, 8.402, 18.791], [5.934, 9.765, 16.759], [3.956, 5.602, 20.807], [3.956, 6.986, 22.821], [5.935, 8.398, 22.815], [5.935, 9.787, 20.804], [3.957, 5.602, 24.835], [3.956, 6.99, 26.848], [5.935, 8.402, 26.838], [5.934, 9.785, 24.825], [3.957, 5.599, 28.86], [3.956, 6.969, 30.89], [5.935, 8.385, 30.859], [5.935, 9.784, 28.853]]}, "run_times": ["r²SCAN+rVV10 relaxation of a strained layer in VASP, 2 runs (4 to 32 atoms): 127 to 1,791 s each on 16 vCPUs (AMD EPYC, Intel Xeon).", "r²SCAN and HSE06 levels of a strained layer in VASP, 2 runs (4 to 32 atoms): 254 to 3,064 s each on 16 vCPUs (AMD EPYC, Intel Xeon).", "r²SCAN levels of a strained layer, without and with spin–orbit coupling, in VASP, 2 runs (4 to 32 atoms): 65 to 705 s each on 16 vCPUs (AMD EPYC, Intel Xeon).", "r²SCAN relaxation of the superlattice in VASP (128 atoms): 1,362 s on 60 vCPUs (AMD EPYC)."]}